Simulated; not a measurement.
{"formula": "Rb4IrO5", "space_group": "I4", "property": "refractive index and optical absorption", "method": {"name": "r²SCAN by independent particles, moved to HSE06's gap, without excitons, local fields, phonons or spin–orbit coupling", "program": "dft", "known_error": "We have no test on magnets, and in our tests on 54 other crystals with direct gaps over 1.2 eV, it missed the refractive index measured below the gap by 3% on average."}, "notes": ["In a magnet one shift for all transitions is crude, and those within an ion's own shell, which colour many such crystals, are missing. If p, d or f levels of Ir form a band edge, spin–orbit coupling mixes them, which can brighten a weak or forbidden transition, though not one that parity forbids, and can shrink the spread between polarisations.", "Spin–orbit coupling, which is left out, may change the gap and this spectrum.", "The onsets share the error of HSE06's gap. In our one test on a magnet of a 4d or 5d metal HSE06's gap was about 2 eV wider than the measured one, and in 44 magnetic insulators of 3d metals it missed by 0.7 eV on average.", "The remaining notes are on the crystal's structure and ground state.", "With spin–orbit coupling a gap in r²SCAN is usually too narrow, so it needn't be nearer the real one than the gap without.", "The magnetic orders were compared without spin–orbit coupling, which is strong on Ir, and can change which is lowest.", "r²SCAN can choose the wrong magnetic order, or give one to a crystal that really has none."], "caution": "The crystal's structure or ground state is in some doubt; see the notes after the results.", "structure": {"cell": {"a": 8.4, "c": 5.642}, "sites": [["Rb", "8c", 0.0986, 0.2991, 0], ["Ir", "2a", 0, 0, 0.457], ["O", "2a", 0, 0, 0.1297], ["O", "8c", 0.0717, 0.2147, 0.5066]], "relaxed_in": "r²SCAN", "starting_structure": "a calculated one from the Alexandria database"}, "values": {"refractive_index_at_long_wavelengths": 1.93, "electronic_permittivity": 3.73, "refractive_index_at_589_nm": 2.07, "refractive_index_at_589_nm_by_polarisation": {"across c": 2.17, "along c": 1.85}, "birefringence_at_long_wavelengths": 0.215, "birefringence_at_589_nm": 0.319, "abbe_number": null, "onset_of_direct_absorption_at_1_per_μm_eV": 2.44, "onset_above_band_gap_eV": 0.04, "onset_of_direct_absorption_at_10_per_μm_eV": 2.58, "direct_absorption_at_589_nm_per_μm": 0, "efficiency_of_an_ideal_solar_cell_0.5_μm_thick_by_direct_absorption_percent": 11.0}, "ground_state": {"method": "r²SCAN", "program": "dft", "energy_above_hull_meV_per_atom": 26, "magnetic_order": "antiferromagnetic"}, "notes_on_the_results": {"notes": ["Every transition is moved up by 1.21 eV, which makes the least direct gap 2.43 eV, as in HSE06. The band gap in HSE06 is 2.40 eV, and without phonons nothing is absorbed between the two.", "The transition across r²SCAN's least direct gap is weak: its Kane energy 2|p|²/m is 0.04 eV, as a mean over polarisations (0.06 across c and 0.00 along c). That is summed over the 2 transitions within about 0.03 eV of the lowest. The first transition at that point whose mean Kane energy is 1 eV or more lies 2.79 eV higher.", "Some polarisation reaches 1 per μm at 2.43 eV, and at 2.54 eV all of them do, a spread of 0.11 eV. By axis, it is first reached at 2.43 eV across c and 2.54 eV along c.", "Up to 9 eV, the mean ε₂, smoothed by 0.1 eV, has 5 peaks, of which the lowest in energy and the most prominent are 1.5 at 2.6 eV, 8.7 at 3.9 eV, 4.2 at 5.2 eV and 3.4 at 7.4 eV.", "The mean index rises by 0.3776 from 656 to 486 nm, for an Abbe number of 2.8, which doesn't count, since the crystal absorbs at or near those wavelengths.", "Sunlight (AM1.5G) offers 7.4 mA/cm² above the band gap of 2.40 eV, of which a film 500 nm thick on a mirror, with no reflection at its front, absorbs 5.7. With only the radiative loss of a perfect absorber with that gap, a film's efficiency would be 11.0%.", "The remaining notes are on the crystal's structure and ground state.", "Without a U, the gap in r²SCAN of a compound with moments on an open d shell can be several times too narrow."]}, "run_times": {"this_property": ["HSE06 single point with band energies (20 atoms, 16 k-points, bands at 4 k-points, spin-polarised): 69 s on 16 vCPUs (Intel Xeon).", "r²SCAN single point with independent-particle optics (20 atoms, 128 k-points, 170 bands, k·p interpolation between the k-points, spin-polarised): 99 s on 16 vCPUs (Intel Xeon).", "r²SCAN single point with independent-particle optics (20 atoms, 128 k-points, 1 k-point for the optics, 39 empty bands, spin-polarised): 32 s on 16 vCPUs (AMD EPYC).", "Together these used 53 vCPU-minutes."]}}